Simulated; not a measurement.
{"formula": "Zr2NiP", "space_group": "P2_1/m", "property": "electron–phonon coupling and superconductivity", "method": {"name": "Harmonic phonons and their coupling to the electrons by linear response in r²SCAN, without spin–orbit coupling, and then the isotropic Eliashberg equations, with an assumed μ* of 0.13, the conventional value (arXiv:cond-mat/9604124), which we take at the phonons' root mean square energy", "program": "dft", "known_error": "In our tests on 39 superconductors it gave 0.3 to 5.5 times the measured transition temperature, and typically 1.3 times, on 20 its λ was typically 1.5 times the value inferred from experiment, and a few metals that hardly superconduct, or don't, got transitions of up to 12 K."}, "notes": ["The mesh of phonons stands for a supercell 13 Å wide. The electrons' smearing of 0.4 eV, with which the phonons were calculated, can hide a weak charge-density wave. For the sums over the Fermi surface, the phonons and their coupling were interpolated onto a much denser mesh.", "In our test, V and two compounds of Ni got three to five times their measured transitions, and other crystals that are rich in V, Cr or Ni may too.", "A transition temperature of zero means that none was found down to 0.1 K.", "Our own script gets the gap at 0 K, which is Δ and not 2Δ, from the isotropic transition by Mitrović's fit, the coherence length from that gap, and the penetration depth from λ and the plasma energy, as means over directions for a crystal without defects."], "caution": "Some of these results are doubtful; see the notes after them.", "structure": {"cell": {"a": 5.246, "b": 3.629, "c": 7.472, "beta": 110.1}, "sites": [["Zr", "2e", 0.2152, 0.25, 0.4245], ["Zr", "2e", 0.7203, 0.25, 0.9309], ["Ni", "2e", 0.1487, 0.25, 0.7914], ["P", "2e", 0.6436, 0.25, 0.2889]], "relaxed_in": "r²SCAN", "starting_structure": "a calculated one from the Materials Project"}, "values": {"electron_phonon_coupling_lambda": 0.36, "lambda_by_the_element_that_moves": {"Zr": 0.22, "Ni": 0.09, "P": 0.04}, "three_lowest_branches_share_of_lambda_percent": 19, "most_strongly_coupled_share_of_the_zone_that_gives_half_of_lambda_percent": 42, "superconducting_temperature_K": 0.13, "superconducting_temperature_at_other_mu_star_K": {"0.10": 0.42, "0.16": 0}, "superconducting_temperature_anisotropic_K": 0.14, "superconducting_temperature_by_mcmillans_formula_K": 0.15, "superconducting_temperature_by_allen_and_dynes_formula_K": 0.15, "superconducting_gap_meV": 0.02, "london_penetration_depth_nm": 75, "coherence_length_nm": 2500, "sommerfeld_coefficient_with_phonon_enhancement_mJ_per_K2_per_mol_of_formula_units": 7.1, "states_of_both_spins_at_fermi_level_per_eV_per_atom": 0.56, "plasma_energy_eV": 3.1, "root_mean_square_fermi_speed_1e6_m_per_s": 0.33, "coupling_weighted_logarithmic_mean_phonon_energy_meV": 20, "coupling_weighted_root_mean_square_phonon_energy_meV": 22, "lambda_times_mean_square_phonon_energy_meV2": 170, "phonon_energy_below_which_half_of_lambda_lies_meV": 19, "highest_phonon_energy_meV": 45}, "ground_state": {"method": "r²SCAN", "program": "dft", "energy_above_hull_meV_per_atom": 0, "magnetic_order": "none"}, "notes_on_the_results": {"notes": ["The density of states is averaged over much less than 0.1 eV, and a mean over that range differs from it.", "The anisotropic transition temperature is from equations that let the gap vary over the Fermi surface, and follow the density of states away from the Fermi level. At a quarter of that temperature, the middle 90% of the states at the Fermi level have gaps of 0.016 to 0.025 meV, a spread of 43% of their mean. With a transition under 1 K, that spread is unsure, and isn't among the values.", "With an eighth of the points on the mesh for the Fermi surface, λ comes out within 1%, and the transition within 0.1 K. The full mesh's density of states is within 3% of the converged one. The phonons' own mesh wasn't refined. At q = (0, 0, 0.5), q = (0, 0.5, 0.5), q = (0.5, 0, 0), q = (0.5, 0, −0.5), q = (0.5, 0.5, 0) and q = (0.5, 0.5, −0.5) in the reciprocal axes of the cell that is given, where a distortion would double the primitive cell, the phonons are merely interpolated, so an instability there could be missed."]}, "run_times": {"this_property": ["r²SCAN single point (8 atoms, 80 k-points): 7 s on 4 vCPUs (AMD EPYC).", "r²SCAN single point (8 atoms, 672 k-points): 7 s on 16 vCPUs (AMD EPYC).", "r²SCAN relaxation (8 atoms, 270 k-points, 4 steps): 7 s on 16 vCPUs (AMD EPYC).", "r²SCAN DFPT electron–phonon coupling with its ground state, Boltzmann resistivity and Eliashberg equations (8 atoms, 324 k-points, 12-point q-mesh, 6,144-point fine k- and q-mesh): 85 min on 60 vCPUs (Intel Xeon).", "Together these used 85 vCPU-hours."]}}